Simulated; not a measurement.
{"film": "organosilicate glass (SiCOH) with CH₂ as a quarter of its bridges", "guest": "Ag", "charge": "0", "method": "Plane-wave PAW DFT in our DFT code, at Γ, in fixed periodic cells with one added atom of the guest. Many starts were proposed by a learned potential, and r²SCAN found every structure here, with a cutoff of 330 eV, coarse grids and a held total spin. Energies are single points at those structures, with a free spin and the program's search for lower electronic states, in r²SCAN, r²SCAN+rVV10 and PBEsol at 570 eV, and in HSE06 and DD-PBE0 at 510 eV. (The cutoffs are smooth, and the program's warnings quote their upper ends, 10% higher.) Another method may prefer another site, spin or path than r²SCAN's. DD-PBE0 is PBE0 with 1/ε∞ of exact exchange, here 0.44. A full shell with a wide gap was tested for a magnetic state only in r²SCAN. There is no spin–orbit coupling, and no thermal or zero-point term. A cell's highest filled and lowest empty Kohn–Sham levels are given where they lie at the guest, shifted for its images, which can put them outside the gap.", "cells": "The film is modelled by 5 periodic cells, with no surface, which were chosen from 12 for a low energy and a wide gap. Each was built from chosen groups, with no dangling bond, by Wooten, Winer and Weaire's bond switching on our own rough springs, at a chosen 1.75 g/cm³, so its chemistry is assumed, and a deposited film has more defects. The learned potential PET-MAD-S 1.6 then relaxed each, with or without a brief anneal, and kept whichever of 50 or more local disturbances lowered it, and r²SCAN+rVV10 relaxed it to zero stress. This record uses 3 of them.", "check_against_measurements": "This film and charge haven't been checked. In the method's main check, which it missed, singly charged ions' barriers in SiO₂ and As₂Se₃ were about a quarter too low. Six looser comparisons were from 56% too low to 31% too high, and four disputed or doubtful measurements were missed by factors of 2 to 9.", "known_errors": "Cells' barriers scatter by a median 21% of their mean. A missed chain leaves a barrier too high, and a missed site too low. Searched twice as hard from another seed, 11 barriers under 2.8 eV moved by a mean of 7% (37% at worst). Higher ones are usually too high: 11 moved by a mean of 12% (39% at worst), mostly downwards. The RPA, at r²SCAN's structures, differed from 113 full shells' barriers by a mean of 4%, and VASP's r²SCAN from 14 barriers by 1%. In cells four times as large, 9 barriers at charge +1 moved by a mean of 1.4%, and 3 other saddles weren't found again. Real films have rarer and deeper traps, and other defects, than a few small cells do.", "film_alone": {"atoms_in_a_cell": {"Si": 32, "C": 16, "O": 48, "H": 32}, "density_g_per_cm3": 1.85, "r²SCAN_permittivity_at_Γ_as_a_median_of_three_cells": {"static": 3.51, "optical": 2.25}, "gap_at_Γ_eV": {"r²SCAN": 5.6, "r²SCAN+rVV10": 5.43, "PBEsol": 5.04, "HSE06": 6.34, "DD-PBE0": 8.67}}, "definitions": "A cell's barrier is the highest top on the lowest chain of hops found that takes the guest from its lowest site to a site at least 10 Å away, and counts from the lowest site. The search, in r²SCAN, pulled the guest from the low sites in many directions, ran elastic bands between some of them, converged the saddles that mattered, and relaxed to both sides of each. The other methods were run only at the first site and r²SCAN's one or two highest tops, so they can miss their own highest. It's that atom's own barrier, with no field and no other defect. The charge is the whole cell's, and the barrier has no correction for its images. The film's strain energy is that of its atoms as they stand, with the guest taken away, over the untouched film. Its lasting change compares the last site with the first, each emptied and relaxed. Two of the film's atoms count as bonded up to 0.33 Å over their covalent radii's sum, unless both are Si, Ge, B or P and they share two or more N, O or C neighbours. A bond is listed as broken or made only if their distance also changes by over 0.5 Å, and a metal's contacts with metals, Si or Ge aren't listed.", "this_charge's_mean_energy_over_the_stablest_at_mid-gap_eV": {"r²SCAN": 0.35, "HSE06": 0.46}, "mean_barrier_eV": {"r²SCAN": 0.35, "r²SCAN+rVV10": 0.34, "PBEsol": 0.22, "HSE06": 0.43, "DD-PBE0": 0.45}, "methods_spread_percent_of_r²SCAN's": 66, "methods_agree_on_the_cells'_order": true, "rates": {"about": "log₁₀ of the rate a second of such a move, from each method's mean barrier, with an assumed prefactor of 10¹³ a second, no field, and the film and the charge unchanged. An error of 0.2 eV is 1.5 powers of ten at 400 °C.", "100 °C": {"r²SCAN": 8.3, "r²SCAN+rVV10": 8.4, "PBEsol": 10.0, "HSE06": 7.2, "DD-PBE0": 6.9, "r²SCAN's_slowest_and_fastest_cells": [8.0, 8.5]}, "400 °C": {"r²SCAN": 10.4, "r²SCAN+rVV10": 10.5, "PBEsol": 11.4, "HSE06": 9.8, "DD-PBE0": 9.6, "r²SCAN's_slowest_and_fastest_cells": [10.2, 10.5]}}, "by_cell": {"cell 1": {"search": "66 pulls and 3 bands met 17 sites and 5 converged saddles, in 2,378 force calls, until nothing was left to try.", "barrier_eV": {"r²SCAN": 0.33, "r²SCAN+rVV10": 0.36, "PBEsol": 0.18, "HSE06": 0.36, "DD-PBE0": 0.39}, "r²SCAN": {"lowest_site": {"film's_bonds_changed": "none", "neighbours_Å": "none (the nearest is H at 2.79)", "guest's_Bader_charge_e": 0.08, "cell's_moment_μB": 1.0, "guest's_Hirshfeld_moment_μB": 0.68, "highest_filled_level": {"over_the_film's_valence_edge_eV": 2.39, "share_on_the_guest": 0.63}, "lowest_empty_level": {"over_the_film's_valence_edge_eV": 3.49, "share_on_the_guest": 0.59}, "film's_strain_energy_eV": 0.01, "atoms_within_3.6_Å_of_the_guest_xyz": "H -1.86 0.27 2.06; H -0.30 -1.58 -2.40; O -2.34 1.69 -0.57; H 2.90 -0.18 -1.03; O 1.92 2.41 -0.25; H 0.33 1.30 3.15; C -2.63 1.05 2.16"}, "highest_top": {"distance_from_the_lowest_site_Å": 4.0, "film's_bonds_changed_since_then": "none", "neighbours_Å": "H 2.10, H 2.20", "guest's_Bader_charge_e": 0.09, "cell's_moment_μB": 1.0, "guest's_Hirshfeld_moment_μB": 0.6, "highest_filled_level": {"over_the_film's_valence_edge_eV": 2.95, "share_on_the_guest": 0.49}, "lowest_empty_level": {"over_the_film's_valence_edge_eV": 3.94, "share_on_the_guest": 0.47}, "film's_strain_energy_eV": 0.13, "atoms_within_3.6_Å_of_the_guest_xyz": "H -0.67 -1.35 -1.47; H 1.19 1.33 1.29; H 1.20 2.27 -0.88; O -2.22 -1.27 1.20; O -0.20 -0.68 2.77; C -1.06 -1.39 -2.50; H -0.59 -0.56 -3.04; C 1.41 1.68 2.32; H 3.22 -0.13 -0.74; H 0.04 2.80 -2.06; Si -1.79 -1.07 2.78; C 0.92 3.13 -1.51"}, "hops": [{"top_eV": 0.33, "neighbours_at_the_top_Å": "H 2.10, H 2.20", "next_site_eV": 0.06, "neighbours_there_Å": "none (the nearest is H at 2.71)", "guest_moves_Å": 8.5, "film's_largest_move_Å": 0.1, "lesser_sites_passed": 2}, {"top_eV": 0.16, "top_is": "a site with next to no barrier beside it", "neighbours_at_the_top_Å": "none (the nearest is H at 2.54)", "next_site_eV": 0.16, "neighbours_there_Å": "none (the nearest is H at 2.54)", "guest_moves_Å": 5.7, "film's_largest_move_Å": 0.1, "lesser_sites_passed": 2}], "film's_bonds_changed_at_the_end": "none", "lasting_change_in_the_film_eV": 0.0}}, "cell 2": {"search": "35 pulls and 2 bands met 14 sites and 1 converged saddles, in 985 force calls, until nothing was left to try.", "barrier_eV": {"r²SCAN": 0.34, "r²SCAN+rVV10": 0.34, "PBEsol": 0.24, "HSE06": 0.4, "DD-PBE0": 0.42}, "r²SCAN": {"lowest_site": {"film's_bonds_changed": "none", "neighbours_Å": "none (the nearest is H at 2.78)", "guest's_Bader_charge_e": 0.09, "cell's_moment_μB": 1.0, "guest's_Hirshfeld_moment_μB": 0.68, "highest_filled_level": {"over_the_film's_valence_edge_eV": 2.58, "share_on_the_guest": 0.61}, "lowest_empty_level": {"over_the_film's_valence_edge_eV": 3.63, "share_on_the_guest": 0.57}, "film's_strain_energy_eV": 0.01, "atoms_within_3.6_Å_of_the_guest_xyz": "H 1.02 1.45 2.15; O 1.68 1.54 -1.71; H 0.47 -2.88 0.12; O -2.53 2.02 -0.08; H 1.61 -0.92 -2.74; H -1.98 -2.54 1.01; O 3.45 0.51 0.10; H -1.61 -1.81 2.55; O -3.29 -0.25 -1.24"}, "highest_top": {"distance_from_the_lowest_site_Å": 3.2, "film's_bonds_changed_since_then": "none", "neighbours_Å": "H 2.11, O 2.60", "guest's_Bader_charge_e": 0.1, "cell's_moment_μB": 1.0, "guest's_Hirshfeld_moment_μB": 0.61, "highest_filled_level": {"over_the_film's_valence_edge_eV": 3.21, "share_on_the_guest": 0.53}, "lowest_empty_level": {"over_the_film's_valence_edge_eV": 4.15, "share_on_the_guest": 0.5}, "film's_strain_energy_eV": 0.08, "atoms_within_3.6_Å_of_the_guest_xyz": "H 0.61 -0.42 1.98; O -2.13 0.74 -1.30; H 1.73 1.74 -0.97; O 0.02 0.76 -2.94; C 0.94 -1.27 2.62; H 0.74 -2.17 2.03; Si -1.53 1.06 -2.79; H -1.80 0.04 2.83; C 2.45 1.52 -1.76; O 1.81 -1.10 -2.78; Si 1.62 0.50 -3.05; O 3.44 -0.79 -0.58"}, "hops": [{"top_eV": 0.34, "neighbours_at_the_top_Å": "H 2.11, O 2.60", "next_site_eV": 0.04, "neighbours_there_Å": "none (the nearest is H at 2.60)", "guest_moves_Å": 5.3, "film's_largest_move_Å": 0.1}, {"top_eV": 0.14, "top_is": "a site with next to no barrier beside it", "neighbours_at_the_top_Å": "none (the nearest is H at 2.51)", "next_site_eV": 0.14, "neighbours_there_Å": "none (the nearest is H at 2.51)", "guest_moves_Å": 5.9, "film's_largest_move_Å": 0.1, "lesser_sites_passed": 1}], "film's_bonds_changed_at_the_end": "none", "lasting_change_in_the_film_eV": 0.0}}, "cell 3": {"search": "156 pulls and 2 bands met 22 sites and 7 converged saddles, in 4,354 force calls, of which the last 3,656 gained little or nothing.", "barrier_eV": {"r²SCAN": 0.37, "r²SCAN+rVV10": 0.32, "PBEsol": 0.25, "HSE06": 0.53, "DD-PBE0": 0.56}, "r²SCAN": {"lowest_site": {"film's_bonds_changed": "none", "neighbours_Å": "none (the nearest is O at 2.73)", "guest's_Bader_charge_e": 0.05, "cell's_moment_μB": 1.0, "guest's_Hirshfeld_moment_μB": 0.74, "highest_filled_level": {"over_the_film's_valence_edge_eV": 2.33, "share_on_the_guest": 0.68}, "lowest_empty_level": {"over_the_film's_valence_edge_eV": 3.54, "share_on_the_guest": 0.63}, "film's_strain_energy_eV": 0.01, "atoms_within_3.6_Å_of_the_guest_xyz": "O 2.70 -0.31 0.24; H 1.70 1.60 -2.07; H 0.39 0.85 -3.00; H 1.25 -3.04 0.06; H -1.14 -3.20 -0.34; H 1.87 1.10 2.64; H -1.86 -1.49 -2.51; C 1.46 1.08 -3.00; O 2.66 2.35 -0.05; O 2.53 -1.53 -2.02; Si 3.33 1.09 0.76; Si 3.13 -1.69 -0.53"}, "highest_top": {"distance_from_the_lowest_site_Å": 4.1, "film's_bonds_changed_since_then": "none", "neighbours_Å": "H 2.17, O 2.70", "guest's_Bader_charge_e": 0.09, "cell's_moment_μB": 1.0, "guest's_Hirshfeld_moment_μB": 0.6, "highest_filled_level": {"over_the_film's_valence_edge_eV": 3.08, "share_on_the_guest": 0.53}, "lowest_empty_level": {"over_the_film's_valence_edge_eV": 4.03, "share_on_the_guest": 0.5}, "film's_strain_energy_eV": 0.11, "atoms_within_3.6_Å_of_the_guest_xyz": "H 1.86 0.02 1.12; O -2.23 1.44 -0.46; H -0.67 -2.39 1.18; O -2.47 -1.23 -0.70; C 2.91 0.23 0.87; Si -2.92 0.22 -1.29; O -0.36 3.26 -0.73; O 2.74 0.31 -1.97; H 2.18 -2.52 -0.74; Si 3.10 1.27 -0.66; O 2.14 2.59 -0.62; Si -1.91 -2.77 -0.87; H -3.00 -0.93 1.53; C -1.08 -3.29 0.70"}, "hops": [{"top_eV": 0.37, "neighbours_at_the_top_Å": "H 2.17, O 2.70", "next_site_eV": 0.02, "neighbours_there_Å": "O 2.66", "guest_moves_Å": 10.3, "film's_largest_move_Å": 0.1, "lesser_sites_passed": 3}], "film's_bonds_changed_at_the_end": "none", "lasting_change_in_the_film_eV": 0.0}}}, "run_times": ["further relaxations at one charge, in r²SCAN at the searches' cutoff, in our DFT code, 3 runs (129 atoms): 62 to 93 s each on one H100.", "a stretch of the search for hops, in r²SCAN at the searches' cutoff, in our DFT code, 3 runs (129 atoms): 197 to 828 s each on one H100.", "single points in r²SCAN, with the search for lower states, in our DFT code, 6 runs (128 to 129 atoms): 105 to 402 s each on 8 vCPUs (AMD EPYC 9755, Intel Xeon 6975P-C, Intel Xeon Platinum 8488C).", "single points in r²SCAN, then r²SCAN+rVV10, then PBEsol, with the search for lower states, in our DFT code, 7 runs (129 atoms): 149 to 387 s each on 8 vCPUs (AMD EPYC 9755, Intel Xeon 6975P-C, Intel Xeon Platinum 8259CL).", "single points in HSE06, then DD-PBE0, with the search for lower states, in our DFT code, 7 runs (129 atoms): 24 to 29 s each on one H100.", "relaxations of the film with the guest taken out, in r²SCAN at the searches' cutoff, in our DFT code, 3 runs (128 atoms): 73 to 123 s each on 4 vCPUs (AMD EPYC 9755)."]}